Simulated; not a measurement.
{"formula": "Ba2NiTaO6", "space_group": "Fm-3m", "property": "Bader charges", "method": {"name": "r²SCAN+U (U = 2.4 eV on Ni), with Bader's analysis of the density", "program": "our DFT code", "known_error": "In our tests on over 100 crystals, our DFT code's and VASP's mean charges of an element differed by 0.01 e in the median, and by about 0.3 e at most, in perchlorates, where our DFT code's match a calculation with all the electrons."}, "notes": ["A Bader charge is not an oxidation state: in a salt it's usually smaller, and in an alloy it also counts how the atoms share the space.", "Our own script averages the atoms' charges, and gives any maximum of the density on a bond between two like atoms of a non-metal or metalloid to those atoms.", "Electrons between the atoms, as in an electride, count as an atom's unless the density has a maximum there.", "The values leave out spin–orbit coupling.", "The remaining notes are on the crystal's structure and ground state.", "r²SCAN+U can choose the wrong magnetic order, or give one to a crystal that really has none."], "caution": "The crystal's structure or ground state is in some doubt; see the notes after the results.", "structure": {"cell": {"a": 8.064}, "sites": [["Ba", "8c", 0.25, 0.25, 0.25], ["Ni", "4a", 0, 0, 0], ["Ta", "4b", 0.5, 0.5, 0.5], ["O", "24e", 0.2533, 0, 0]], "relaxed_in": "r²SCAN+U (U = 2.4 eV on Ni)", "starting_structure": "a calculated one from the Open Quantum Materials Database"}, "values": {"mean_charges_e": {"Ba": 1.59, "Ni": 1.45, "Ta": 2.9, "O": -1.26}, "mean_basin_volumes_Å3": {"Ba": 20.6, "Ni": 8.2, "Ta": 8.9, "O": 12.1}}, "ground_state": {"method": "r²SCAN+U", "program": "our DFT code", "energy_above_hull_meV_per_atom": 68, "magnetic_order": "ferromagnetic"}, "notes_on_the_results": {"notes": ["The remaining notes are on the crystal's structure and ground state.", "The crystal's relaxation began in space group I4/mmm with 10 atoms in the primitive cell, and ended within 0.03 Å of the higher symmetry of space group Fm-3m.", "The crystal comes out as a metal with its U, which suits insulators: a U favours moments, and an order of charges or orbitals that would open a gap can be missed."]}, "run_times": {"this_property": ["Our DFT code, r²SCAN+U single point with Bader charges (10 atoms, 9×9×9 k-mesh, spin-polarised): 29 s on 16 vCPUs (AMD EPYC)."]}}